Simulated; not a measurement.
{"title": "Cl₂ breaking its Cl–Cl bond, on bare zinc-blende ZnS(110)", "sort": "an etchant's dissociation", "process": "chemical etching, by neutral molecules or atoms in a vacuum, with no ions, light or solvent", "equation": "the surface + Cl₂(g) → Cl (on 1 S) + Cl (on 1 Zn)", "notation": "A star marks an atom that is bound to the rest of the solid, a dot a dangling bond, and (g) one molecule or atom in the gas.", "surface": "bare zinc-blende ZnS(110).", "molecules": ["Cl₂, chlorine"], "series": [{"series": "A molecule breaks one of its bonds on a bare surface (the surface: bare zinc-blende ZnS(110))", "what_changes": "the etchant", "here": "Cl₂"}, {"series": "A molecule breaks one of its bonds on a bare surface (the etchant: Cl₂)", "what_changes": "the surface and its site", "here": "bare zinc-blende ZnS(110)"}], "method": {"slab": "The slab was cut from the bulk crystal, with 5 atomic layers and a bare, relaxed back. The lowest 2 are held. For this record DFT relaxed all but the 24 held atoms of the slab's 60 (Zn₃₀S₃₀), in a periodic cell of 11.39 by 10.74 Å at 90° (1.22 nm²) that is 25 Å high.", "dft": "Plane-wave PAW DFT in our DFT code, with a cutoff of 510 eV (around which the plane waves fade out), a 2×2 mesh of k-points shifted from Γ by 0.5 and 0.5 of a step, Gaussian smearing of 0.01 eV and a dipole correction. Each gas is one molecule in a box, at the same cutoff. Structures were converged on r²SCAN+rVV10's own forces, to 0.03 eV/Å unless a doubt says otherwise, by our optimiser, in which a learned potential only chooses the next point. Each energy is then a single point with a search for lower electronic states, magnetic ones included. The values in HSE06-D3(BJ), rev-vdW-DF2, RPBE and ωB97M-V are such single points on r²SCAN+rVV10's structures, and not those methods' own minima or saddles. RPBE has no dispersion term, so can put a state that dispersion binds, as it does a large adsorbed molecule, far too high. VASP 6.6.1 repeated r²SCAN+rVV10's single points, with its own PAW datasets and a cutoff of 600 eV.", "search": "Paths were searched with the potential PET-MAD (PET-MAD-S 1.6, learned from r²SCAN without spin), with D3(BJ) added. From 4 choices of reacting atoms it relaxed 106 poses with the bonds half made, tried to climb from 16 of them to saddles, and drove the bonds from 10 other starts, and found 10 paths, repeats included. The choices were of these sorts: with only Cl drawn to Zn; with Cl drawn to Zn and Cl to S; with Cl drawn to Zn and Cl to Zn. 5 of the lowest paths were then tried in DFT. The record gives one that runs downhill from the gas if there is one, and otherwise the lowest, preferring those without side reactions. A lower path, or another reaction altogether, may exist. Any barrier between the gas and the path's start wasn't searched for in DFT. Beside those counts, a second search from 40 new starts, with another learned potential, offered DFT two further paths. The path that is given came from it. The lowest product was sought from poses of the whole gas, and then by 432 relaxations in another learned potential, with the fragments set down at random sites or as in like cases' products. DFT relaxed 2 of the forms that those searches gave. The times that are listed leave out those searches' runs on the potentials.", "zero_point_terms": "They are harmonic, from the vibrations of 7 atoms at and around the reacting bonds, with all the others held.", "warnings": "The optimiser's points go through the program's interface for dynamics, which can warn of a trajectory's energy whenever the search jumps to an unrelated structure. A real change of electronic state at a given structure shows against its single point, and is then listed as a doubt."}, "known_errors": ["This sort of step hasn't been checked against measurements. Where 17 saddles from the same search were set against experiments, mostly for small molecules on silicon and metals, r²SCAN+rVV10's energy from the gas was off by 0.38 eV on average (70% of their mean size), and too low in 16.", "In a random 44 steps with a whole barrier, a harder search from another seed moved that by a mean 0.04 eV (3%), and lowered no highest saddle by over 0.05 eV, but in two it found only a barrier 0.3 or 0.5 eV (5 or 48%) higher. Of eight with a partial or stray path, it lowered one by 1.05 eV (75% of those barriers' mean). Of 11 with no barrier, it gave a saddle in one. ", "Energies are electronic ones, extrapolated to no smearing, with no zero-point, thermal or entropy terms and no spin–orbit coupling. They hold for this slab and coverage, and the slab's size wasn't varied for this case."], "reacting_bonds": {"mechanism_searched": "One Cl–Cl bond parts. The halves were drawn towards open atoms of the surface, but are free to end anywhere, or to part further.", "site_and_mechanism": "with only Cl drawn to Zn", "bonds_to_break": ["Cl61–Cl62"], "pairs_that_the_search_drew_together": ["Zn49–Cl61"]}, "outcome": "No barrier was found along this path. DFT followed it downhill to the reacted state. It starts 0.23 eV below the reactants apart, with the gas's nearest atom 3.8 Å from one of the surface's. The gas can also stay whole, as the adsorbed complex, and the barrier from that is unknown. The lowest product found is another form of Cl (on 1 S) + Cl (on 1 Zn).", "values": [{"quantity": "barrier from the path's start to its end", "definition": "No saddle was found, in r²SCAN+rVV10. The other methods didn't test that.", "eV": {"r²SCAN+rVV10": 0.0}}, {"quantity": "adsorption energy", "definition": "The energy of the adsorbed complex less that of the reactants apart. It's negative where the gas binds, before it reacts. Only places near the reacting sites were searched.", "eV": {"r²SCAN+rVV10": -0.45, "HSE06-D3(BJ)": -0.42, "rev-vdW-DF2": -0.41, "RPBE": 0.08, "ωB97M-V": -0.28, "r²SCAN+rVV10 in VASP": -0.45}, "agreement": "The slab's 4 methods with dispersion agree on the sign, and span 0.17 eV, or 38% of r²SCAN+rVV10's value. RPBE, without dispersion, has the opposite sign to r²SCAN+rVV10.", "zero_point_term_to_add_eV": {"r²SCAN+rVV10": 0.02}}, {"quantity": "reaction energy", "definition": "The energy of the path's end less that of the reactants apart. It's negative where the step releases energy. The product is the minimum in which this path ends, and may not be the lowest.", "eV": {"r²SCAN+rVV10": -0.96, "HSE06-D3(BJ)": -0.85, "rev-vdW-DF2": -0.88, "RPBE": -0.22, "ωB97M-V": -0.64, "r²SCAN+rVV10 in VASP": -0.95}, "agreement": "The slab's 4 methods with dispersion agree on the sign, and span 0.32 eV, or 33% of r²SCAN+rVV10's value. RPBE, without dispersion, has the same sign as r²SCAN+rVV10.", "zero_point_term_to_add_eV": {"r²SCAN+rVV10": 0.02}}, {"quantity": "reaction energy to the lowest product found", "definition": "The energy of the same bond's splitting, to the lowest product of a separate search over sites and conformers, which a learned potential proposed and DFT relaxed. No path to that product was calculated. This case's series take this value. In it Cl61 is bonded to Zn49; Cl62 is bonded to S60.", "eV": {"r²SCAN+rVV10": -1.5, "HSE06-D3(BJ)": -1.51, "rev-vdW-DF2": -1.36, "RPBE": -0.78, "ωB97M-V": -1.45, "r²SCAN+rVV10 in VASP": -1.49}, "agreement": "The slab's 4 methods with dispersion agree on the sign, and span 0.15 eV, or 10% of r²SCAN+rVV10's value. RPBE, without dispersion, has the same sign as r²SCAN+rVV10."}], "states": {"about": "All of these are r²SCAN+rVV10's, unless a key names another method. An atom's number is its place in the cell, and a bonded neighbour is any atom within about 1.3 times the sum of the covalent radii, which at a saddle can be a mere contact. Energies count from the surface before the step, with any arriving gas far away. A slab's gap and edges are those of the whole thin slab at its k-points, surface states and underside included, so they aren't the material's own. Those points omit Γ, so they can overstate even the slab's gap, and serve only to compare states. Where a molecule has no bound empty level, its LUMO is a state of its box. The dipole is the whole cell's, and is positive where its positive end is on top.", "in_order": [{"state": "the surface before the step", "is": "a minimum", "bonded_neighbours_Å": {"Zn49": "S56 2.25, S60 2.25, S43 2.27"}, "bader_charges_e": {"Zn49": 0.93}, "gap_eV": {"r²SCAN+rVV10": 3.61, "HSE06-D3(BJ)": 4.31}, "band_edges_from_the_vacuum_eV": {"r²SCAN+rVV10": {"highest_filled": -6.5, "lowest_empty": -2.9}, "HSE06-D3(BJ)": {"highest_filled": -6.94, "lowest_empty": -2.63}}, "dipole_e_Å": 0.0}, {"state": "the arriving gas", "is": "a molecule of Cl₂", "lengths_Å": {"Cl61–Cl62": 1.99}, "bonded_neighbours_Å": {"Cl61": "Cl62 1.99", "Cl62": "Cl61 1.99"}, "bader_charges_e": {"Cl61": 0.0, "Cl62": 0.0}, "homo_lumo_gap_eV": {"r²SCAN+rVV10": 3.47, "HSE06-D3(BJ)": 4.75}}, {"state": "the adsorbed complex", "is": "a minimum off the path, the lowest that was found with the gas whole, which may lie at another site", "energy_eV": -0.45, "lengths_Å": {"Cl61–Cl62": 2.04, "Cl61–Zn49": 2.56, "Cl61–S60": 2.94}, "bonded_neighbours_Å": {"Zn49": "S56 2.25, S43 2.28, S60 2.30, Cl61 2.56", "S60": "Zn53 2.25, Zn49 2.30, Zn37 2.33", "Cl61": "Cl62 2.04, Zn49 2.56", "Cl62": "Cl61 2.04"}, "bader_charges_e": {"Zn49": 0.96, "S60": -0.88, "Cl61": -0.06, "Cl62": -0.04, "sum over the atoms from the gas": -0.1}, "gap_eV": {"r²SCAN+rVV10": 1.94, "HSE06-D3(BJ)": 2.83}, "dipole_e_Å": 0.01}, {"state": "the path's start", "is": "no minimum, but the point from which DFT's free relaxation began, as the potential's search placed it", "energy_eV": -0.23, "lengths_Å": {"Cl61–Cl62": 2.0, "Zn49–Cl61": 4.81}}, {"state": "the path's end", "is": "a minimum", "energy_eV": -0.96, "lengths_Å": {"Cl61–Cl62": 2.66, "Zn49–Cl61": 2.25}, "bonded_neighbours_Å": {"Zn49": "Cl61 2.25, S56 2.31, S60 2.32, S43 2.47", "Cl61": "Zn49 2.25", "Cl62": "S59 2.11"}, "bader_charges_e": {"Zn49": 1.02, "Cl61": -0.54, "Cl62": -0.14, "sum over the atoms from the gas": -0.69}, "gap_eV": {"r²SCAN+rVV10": 2.57, "HSE06-D3(BJ)": 3.41}, "dipole_e_Å": -0.38, "other_bonds_since_the_reactants": "S59–Cl62 formed"}]}, "structures": {"about": "Positions in Å of the reacting groups and the atoms that hold them, with the vacuum along +z. The minima and saddles are r²SCAN+rVV10's. The slab is periodic in its plane, so two bonded atoms may be printed a cell apart.", "the path's start": "S43 3.80 12.08 11.84; Zn49 3.80 10.39 13.36; S56 5.70 9.31 13.87; S59 1.92 14.66 13.88; S60 1.90 9.30 13.87; Cl61 3.73 11.19 18.10; Cl62 3.14 12.33 16.56", "the path's end": "S43 3.79 12.01 11.97; Zn49 3.81 10.52 13.94; S56 5.72 9.22 13.86; S59 1.89 14.96 13.57; S60 1.89 9.23 13.88; Cl61 3.82 11.45 15.99; Cl62 2.39 13.44 14.94"}, "run_times": ["search for the step's paths with the learned potential PET-MAD and D3(BJ) (62 atoms): 658 s on 16 vCPUs (AMD EPYC).", "starts for a second search with the learned potential PET-MAD and D3(BJ) (62 atoms): 125 s on 8 vCPUs (Intel Xeon).", "searches for saddles and their ends with a learned potential, and not DFT (62 atoms): 97 s on one shared H100.", "single points on a second search's paths with the learned potential PET-MAD and D3(BJ) (62 atoms): 48 s on 4 vCPUs (Intel Xeon).", "r²SCAN+rVV10 relaxation in our DFT code, with the learned potential PET-MAD choosing the steps, 5 runs (60 to 62 atoms): 63 to 134 s each on 16 vCPUs (AMD EPYC, AMD EPYC 9755, Intel Xeon).", "r²SCAN+rVV10 single point in our DFT code, with a search for lower electronic states, 7 runs (60 to 62 atoms): 65 to 149 s each on 16 vCPUs (AMD EPYC, AMD EPYC 9755, Intel Xeon).", "r²SCAN+rVV10 relaxation of a molecule in our DFT code, with the learned potential PET-MAD choosing the steps (2 atoms): 10 s on 8 vCPUs (AMD EPYC).", "r²SCAN+rVV10 single point of a molecule in our DFT code, with a search for lower electronic states (2 atoms): 13 s on 8 vCPUs (AMD EPYC).", "r²SCAN+rVV10 search for saddles and their ends in our DFT code, with the learned potential PET-MAD choosing the steps (62 atoms): 3,637 s on 16 vCPUs (Intel Xeon).", "rev-vdW-DF2 single point in our DFT code, with a search for lower electronic states, 2 runs (60 to 62 atoms): 108 to 119 s each on 16 vCPUs (Intel Xeon, Intel Xeon 6975P-C).", "RPBE single point in our DFT code, with a search for lower electronic states, 2 runs (60 to 62 atoms): 39 to 67 s each on 16 vCPUs (AMD EPYC, Intel Xeon 6975P-C).", "HSE06-D3(BJ) single point in our DFT code, with a search for lower electronic states (62 atoms): 17 s on one H100.", "ωB97M-V single point in our DFT code, with a search for lower electronic states (62 atoms): 46 s on one H100.", "rev-vdW-DF2 single point of a molecule in our DFT code, with a search for lower electronic states (2 atoms): 9 s on 8 vCPUs (AMD EPYC).", "RPBE single point of a molecule in our DFT code, with a search for lower electronic states (2 atoms): 5 s on 8 vCPUs (AMD EPYC).", "HSE06-D3(BJ) single point of a molecule in our DFT code, with a search for lower electronic states (2 atoms): 9 s on 8 vCPUs (AMD EPYC).", "ωB97M-V single point of a molecule in our DFT code, with a search for lower electronic states (2 atoms): 19 s on 8 vCPUs (AMD EPYC).", "HSE06-D3(BJ) single point in our DFT code, with a search for lower electronic states (60 atoms): 361 s on 16 vCPUs (AMD EPYC).", "ωB97M-V single point in our DFT code, with a search for lower electronic states (60 atoms): 2,052 s on 16 vCPUs (Intel Xeon).", "rev-vdW-DF2 single points on 2 structures in our DFT code, with a search for lower electronic states (62 atoms): 153 s on 16 vCPUs (AMD EPYC).", "RPBE single points on 2 structures in our DFT code, with a search for lower electronic states (62 atoms): 114 s on 16 vCPUs (AMD EPYC).", "HSE06-D3(BJ) single points on 2 structures in our DFT code, with a search for lower electronic states (62 atoms): 31 s on one H100.", "ωB97M-V single points on 2 structures in our DFT code, with a search for lower electronic states (62 atoms): 93 s on one H100.", "r²SCAN+rVV10 force constants by finite differences in our DFT code, 3 runs (60 to 62 atoms): 421 to 679 s each on 16 vCPUs (AMD EPYC 9755).", "r²SCAN+rVV10 force constants by finite differences in our DFT code (2 atoms): 23 s on 8 vCPUs (AMD EPYC)."]}